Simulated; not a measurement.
{"formula": "DyCuW2O8", "space_group": "P-1", "property": "Seebeck coefficient against doping and temperature", "of": {"carriers": "holes"}, "method": {"name": "Boltzmann equation at a constant relaxation time, on HSE06's bands without spin–orbit coupling, as our own script fitted them to its levels and r²SCAN's", "program": "Our DFT code and BoltzTraP2 26.3.1", "known_error": "In our only tests with gaps over 1 eV in r²SCAN, on three oxides and TiCoSb, whose gaps reach 2.2 eV, it fell short of all 14 measured coefficients, typically by a third. Those tests were with spin–orbit coupling."}, "notes": ["BoltzTraP2 interpolated the bands from 345 k-points that symmetry leaves distinct, and misses further points near the edges by about 1 meV.", "Each mass is that of one parabolic band with as many holes and the same conductivity or Seebeck coefficient.", "The values without an axis are for grains of all orientations side by side. In so low a symmetry the axes are the conductivity's principal ones, which are found anew at each doping and temperature.", "While one sign of carrier conducts, the coefficient depends on how the relaxation time changes with energy, and not on its length. The second set of values has scattering in proportion to the density of states, which in doped crystals missed measurements by more, nearly always falling short, and sometimes had the wrong sign.", "The highest power factor is sought among the dopings of 10¹⁷ to 10²¹ per cm³ that give the coefficient the carriers' own sign, and leave the Fermi level within 0.5 eV of the gap.", "Doping only moves the Fermi level in the static crystal's bands, which is crude at 10²¹ per cm³. Phonon drag and polarons are left out, and whether the crystal can be so doped or so heated isn't calculated.", "The remaining notes are on the crystal's structure and ground state.", "Dy is calculated as trivalent, with its 4f electrons held in the core, so their moment and levels are left out. Its PAW file is pslibrary's, regenerated with an added f projector that was set by agreement with VASP.", "r²SCAN binds monovalent Cu in oxides too weakly against divalent Cu and the metal, by about 0.1 eV for each Cu atom in our test against measurement. So it makes Cu₂O unstable against CuO and Cu, though the real one is stable.", "r²SCAN puts Cu's and Ag's filled d levels too high, so such a compound's gap is typically 0.8 to 1.5 eV too narrow, and can close.", "The ground state's values with spin–orbit coupling are our DFT code's without it, plus the changes that VASP finds in r²SCAN, since our DFT code can't add it with our PAW files that hold 4f electrons in the core."], "caution": "Some of these results are doubtful; see the notes after them.", "structure": {"cell": {"a": 5, "b": 6.012, "c": 6.029, "alpha": 109.62, "beta": 91.91, "gamma": 113.22}, "sites": [["Dy", "1a", 0, 0, 0], ["Cu", "1f", 0.5, 0, 0.5], ["W", "2i", 0.2436, 0.4797, 0.6715], ["O", "2i", 0.0061, 0.2544, 0.7868], ["O", "2i", 0.0327, 0.6936, 0.6687], ["O", "2i", 0.4563, 0.2954, 0.5238], ["O", "2i", 0.4907, 0.2661, 0.0711]], "relaxed_in": "r²SCAN", "starting_structure": "a calculated one from the Materials Project"}, "values": {"net_doping_per_cm3": [1e+18, 1e+19, 1e+20, 1e+21], "seebeck_coefficient_microvolt_per_K": {"300 K": [640, 442, 251, 98], "600 K": [734, 536, 340, 153], "900 K": [772, 574, 376, 179]}, "seebeck_coefficient_with_scattering_by_density_of_states_microvolt_per_K": {"300 K": [564, 367, 179, 42], "600 K": [666, 467, 272, 95], "900 K": [720, 521, 324, 134]}, "seebeck_coefficient_by_axis_microvolt_per_K": {"best conducting": {"300 K": [646, 448, 257, 104], "600 K": [739, 541, 344, 156], "900 K": [774, 576, 377, 180]}, "second": {"300 K": [643, 445, 254, 95], "600 K": [734, 536, 339, 152], "900 K": [772, 573, 375, 179]}, "third": {"300 K": [611, 413, 221, 72], "600 K": [713, 514, 319, 143], "900 K": [763, 564, 367, 176]}}, "conductivity_over_relaxation_time_1e18_per_ohm_m_s": {"300 K": [0.0089, 0.089, 0.86, 6.9], "600 K": [0.0064, 0.064, 0.63, 5.4], "900 K": [0.0048, 0.048, 0.47, 4.2]}, "conductivity_over_relaxation_time_by_axis_1e18_per_ohm_m_s": {"best conducting": {"300 K": [0.014, 0.14, 1.4, 12], "600 K": [0.011, 0.11, 1.1, 9.4], "900 K": [0.0082, 0.082, 0.81, 7.3]}, "second": {"300 K": [0.0087, 0.087, 0.84, 6.7], "600 K": [0.0063, 0.063, 0.62, 5.2], "900 K": [0.0047, 0.047, 0.46, 4.1]}, "third": {"300 K": [0.0037, 0.037, 0.34, 2.0], "600 K": [0.0021, 0.021, 0.21, 1.6], "900 K": [0.0015, 0.015, 0.15, 1.2]}}, "fermi_level_below_the_valence_band_top_eV": {"300 K": [-0.13, -0.07, 0.0, 0.09], "600 K": [-0.32, -0.2, -0.08, 0.06], "900 K": [-0.54, -0.36, -0.18, 0.01]}, "conductivity_mass_in_electron_masses": {"300 K": [3.2, 3.2, 3.3, 4.1], "600 K": [4.4, 4.4, 4.5, 5.2], "900 K": [5.9, 5.9, 6.0, 6.7]}, "seebeck_mass_in_electron_masses": {"300 K": [3.1, 3.1, 3.2, 3.5], "600 K": [3.2, 3.2, 3.2, 3.1], "900 K": [2.9, 2.9, 2.9, 2.7]}, "highest_power_factor_over_relaxation_time_1e10_W_per_m_K2_s": {"300 K": 7.3, "600 K": 13, "900 K": 14}, "doping_at_that_power_factor_per_cm3": {"300 K": 5e+20, "600 K": 7e+20, "900 K": 9e+20}, "seebeck_coefficient_at_that_power_factor_microvolt_per_K": {"300 K": 140, "600 K": 177, "900 K": 192}, "gap_of_these_bands_eV": 2.37}, "ground_state": {"method": "r²SCAN", "program": "our DFT code", "energy_above_hull_meV_per_atom": 27, "magnetic_order_without_4f_moments": "none"}, "notes_on_the_results": {"notes": ["The bands are r²SCAN's, corrected by a fit to HSE06's own levels at 77 k-points. Near the edges the fit misses a point that is left out of it by about 2 meV, on average.", "The bands have a gap of 2.37 eV, against a gap of 1.32 eV in r²SCAN. The 4f electrons of Dy are held in the core. That leaves out their moments, which would scatter the carriers, and their levels, which may lie in the gap and trap them.", "Within 0.3 eV of their top, the valence bands have maxima at the zone-boundary point k = (0.5, −0.5, 0) (one valley). Here k is in the reciprocal axes of the conventional cell. Valleys with a barrier of under 15 meV between them count as one.", "These bands leave out spin–orbit coupling, which our DFT code can't give with the PAW files that we made to hold 4f in the core. It would change the coefficient wherever it splits or moves a band's edge. In VASP's r²SCAN, the bands have a gap of 1.29 eV with it, and a gap of 1.33 eV without."]}, "run_times": {"this_property": ["Our DFT code, r²SCAN single point with band energies, 3 runs (12 atoms, 64 k-points): from 5 s to 8 s (both of those: bands at 128 k-points) on 16 vCPUs, summing to 18 s.", "Our DFT code, r²SCAN single point with band energies, 2 runs (12 atoms, 64 k-points): 17 s (bands at 31 k-points) and 18 s (bands at 11 k-points) on 4 vCPUs (Intel Xeon).", "Gaussian-process model of a hybrid's correction to the bands, 3 runs: 1 to 2 s each on 4 vCPUs (AMD EPYC), summing to 5 s.", "Our DFT code, HSE06 single point with band energies, 2 runs (12 atoms, 60 k-points, light settings): 2.6 min (bands at 20 k-points) and 4.0 min (bands at 26 k-points) on 16 vCPUs (Intel Xeon).", "BoltzTraP2, band interpolation and Boltzmann transport (12 atoms, 8 bands, 345 irreducible k-points): 4 s on 4 vCPUs (AMD EPYC).", "BoltzTraP2, band interpolation and search for valleys (12 atoms, 8 bands, 345 irreducible k-points): 2 s on 4 vCPUs (AMD EPYC).", "Together these used 1.9 vCPU-hours."]}}